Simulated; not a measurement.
{"formula": "K2TiSi6O15", "space_group": "P-1", "property": "band gap", "method": {"name": "HSE06, without phonons or spin–orbit coupling, but for the values that name the coupling", "program": "dft"}, "notes": ["HSE06's band edges were sought on its k-mesh, at points where the ground state's bands lie at or near their edges, and where its own levels pointed to a narrower gap. So a place that symmetry doesn't fix is usually taken from those bands, and is only rough.", "Coordinates of k are in the reciprocal axes of the conventional cell."], "structure": {"cell": {"a": 6.917, "b": 7.28, "c": 7.494, "alpha": 99.28, "beta": 105.72, "gamma": 112.92}, "sites": [["K", "2i", 0.288, 0.7152, 0.8166], ["Ti", "1a", 0, 0, 0], ["Si", "2i", 0.1482, 0.8334, 0.3711], ["Si", "2i", 0.3049, 0.1899, 0.7444], ["Si", "2i", 0.3128, 0.495, 0.3124], ["O", "1h", 0.5, 0.5, 0.5], ["O", "2i", 0.116, 0.2613, 0.6453], ["O", "2i", 0.1152, 0.2685, 0.1906], ["O", "2i", 0.1724, 0.9116, 0.1888], ["O", "2i", 0.2053, 0.6394, 0.3917], ["O", "2i", 0.2644, 0.105, 0.9211], ["O", "2i", 0.3036, 0.0124, 0.5803], ["O", "2i", 0.448, 0.6067, 0.1798]], "relaxed_in": "r²SCAN", "starting_structure": "a measured one from the Crystallography Open Database"}, "values": {"band_gap_eV": 5.27, "gap_type": "indirect", "valence_top_at": "zone-boundary point k = (−0.5, 0.5, 0.5)", "conduction_bottom_at": "zone-boundary point k = (0, 0.5, −0.5)", "least_direct_gap_eV": 5.32, "least_direct_gap_at": "near k = (−0.12, 0.45, 0.29)", "band_gap_with_spin_orbit_eV": 5.27}, "ground_state": {"method": "r²SCAN", "program": "dft", "energy_above_hull_meV_per_atom": 0, "band_gap_eV": 3.89, "magnetic_order": "none"}, "notes_on_the_results": {"notes": ["Spin–orbit coupling doesn't change the gap in r²SCAN on this structure, and so is taken not to change HSE06's."], "on_the_method": {"known_error": "In our tests on 35 oxides of early transition metals to which it gave over 4 eV, HSE06's gap was always wider than the measured one, mostly an edge of absorption, by 1.0 eV on average."}}, "run_times": {"this_property": ["HSE06 single point with band energies (24 atoms, 3×3×3 k-mesh, bands at 8 k-points): 32 s on 16 vCPUs (AMD EPYC).", "r²SCAN+SOC single point with band energies (24 atoms, 36 k-points, with a search for the band edges over many further k-points): 23 s on 16 vCPUs (AMD EPYC).", "Together these used 15 vCPU-minutes.", "Of these, the runs added for a study of the band edges with spin–orbit coupling (methods run: r²SCAN+SOC) used 6.1 vCPU-minutes.", "A calculation may also rest on runs that weren't added for it."]}}